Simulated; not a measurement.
{"formula": "VFe2Pd8", "space_group": "C2/m", "property": "electric field gradients and quadrupole couplings", "method": {"name": "r²SCAN", "program": "our DFT code", "known_error": "In our tests on 74 crystals, none a known magnet or with a U, 83 quadrupole couplings lay typically 10% from the measured ones, but small ones can be far off, and in four salts with nearly degenerate d orbitals Fe's Mössbauer splittings were mostly 1.6 to 3 times too large."}, "notes": ["The gradients are for atoms at rest. Vzz is the tensor's principal value of largest size. A coupling is the size of eQVzz/h, for the isotope's tabulated quadrupole moment Q (Stone, IAEA, INDC(NDS)-0833, 2021). A site's number counts its element's sites in the structure's order.", "The gradients are those of the magnetic state, whose order, uneven filling of the orbitals or slight distortion can give a site a gradient or an asymmetry that the structure's symmetry forbids. Where it makes a site's atoms differ, the largest is given. An NQR line leaves out the hyperfine field of that order, which would split it.", "The remaining notes are on the crystal's structure and ground state.", "r²SCAN puts the magnetic metals Cr, Fe and Co too low in energy beside many of their compounds, so one that has been made can seem unstable, most of all where that element is among its competing phases.", "r²SCAN can give a metal moments that are too large, or that the real one lacks, and can choose the wrong order."], "caution": "Some of these results are doubtful; see the notes after them.", "values": {"sites": {"V": {"Vzz_1e21_V_per_m2": 1.65, "asymmetry": 0.46, "Vzz_axis": "along b", "isotope": "51V", "quadrupole_coupling_size_MHz": 2.08, "highest_NQR_line_MHz": 0.436}, "Fe": {"Vzz_1e21_V_per_m2": -1.35, "asymmetry": 0.29}, "Pd1": {"Vzz_1e21_V_per_m2": 3.86, "asymmetry": 0.41, "isotope": "105Pd", "quadrupole_coupling_size_MHz": 61.7, "highest_NQR_line_MHz": 17.9}, "Pd2": {"Vzz_1e21_V_per_m2": -2.28, "asymmetry": 0.85, "isotope": "105Pd", "quadrupole_coupling_size_MHz": 36.4, "highest_NQR_line_MHz": 9.86}, "Pd3": {"Vzz_1e21_V_per_m2": -5.62, "asymmetry": 0.88, "isotope": "105Pd", "quadrupole_coupling_size_MHz": 89.7, "highest_NQR_line_MHz": 24.2}, "Pd4": {"Vzz_1e21_V_per_m2": -3.73, "asymmetry": 0.83, "isotope": "105Pd", "quadrupole_coupling_size_MHz": 59.6, "highest_NQR_line_MHz": 16.2}}}, "structure": {"cell": {"a": 13.781, "b": 3.924, "c": 6.161, "beta": 107.28}, "sites": [["V", "2a", 0, 0, 0], ["Fe", "4i", 0.277, 0, 0.3507], ["Pd", "4i", 0.0992, 0, 0.4558], ["Pd", "4i", 0.1799, 0, 0.9175], ["Pd", "4i", 0.356, 0, 0.7993], ["Pd", "4i", 0.456, 0, 0.2675]], "relaxed_in": "r²SCAN", "starting_structure": "a calculated one from the Alexandria database"}, "ground_state": {"method": "r²SCAN", "program": "our DFT code", "energy_above_hull_meV_per_atom": 19, "magnetic_order": "ferrimagnetic"}, "notes_on_the_results": {"notes": ["By Löwdin's projections, V's d orbitals hold 3.67 electrons, and dxy + dx²−y² − (dxz + dyz)/2 − dz² is +0.09, with z along the axis of Vzz. These counts move charge from anions to cations, so they compare only between sites with like neighbours, and to about 0.03 electron. A positive imbalance makes Vzz more positive, but uneven p orbitals, which aren't counted, often outweigh it.", "The gradient at Pd1, Pd2, Pd3 and Pd4 is what is left of large parts that cancel. In our repeats of gradients over 0.3 × 10²¹ V/m² that passed our other checks, our DFT code's and VASP's sizes differed by over a quarter at 3 of 36 sites of Pd and 12 of 55 of Pt.", "At Fe, Pd1, Pd2, Pd3 and Pd4, a coarser mesh of k-points may change the gradient by up to a quarter, or by 0.04 × 10²¹ V/m² where it is small.", "Where the asymmetry is near 1, Vzz's sign and axis say little."]}, "run_times": {"this_property": ["Our DFT code, r²SCAN single point with electric field gradients, 2 runs (11 atoms, spin-polarised): 76 s (600 k-points) and 2.4 min (1,280 k-points) on 16 vCPUs (AMD EPYC).", "Our DFT code, r²SCAN single point (11 atoms, 600 k-points, spin-polarised): 86 s on 16 vCPUs (AMD EPYC).", "Together these used 81 vCPU-minutes."]}}